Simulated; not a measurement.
{"series": "Loss of an alkene from OtBu in Hf(OtBu)Z3, in the gas", "what_changes": "the ligand Z, which stays", "about": "These values are gathered from the members' own records, and the series may have further members that aren't given here. A pair of members is compared in the methods that have both. The methods disagree on it if two put it in opposite orders, each by more than any stated margin, and it's otherwise too close to tell if one is within that margin. Signs are counted likewise. A percentage is null where the mean size is within the margin. Agreement between methods doesn't show that they're right.", "quantities": [{"quantity": "the reaction's enthalpy at 298 K, in kJ/mol", "methods_and_checks": ["Single points, in Gaussian bases, on PBE0-D3(BJ) structures, with shared vibrational and spin–orbit terms. CCSD(T) is in a triple-zeta basis, with MP2's correction to quadruple zeta. A member may never have been made. The check that follows covers only the members that are marked as within it. On 16 measured enthalpies of reductive elimination (of H2, CH4, SiH4 or a halogen, mostly from groups 13 and 14), ωB97M-V is off by a mean of 11 kJ/mol (3.7%), and passes the marks that were set beforehand."], "members": [{"member": "HfCl3(OtBu) (Z = Cl)", "ωB97M-V": 80.9, "PBE0-D3(BJ)": 87.5, "r²SCAN-D4": 84.3, "ωB97M(2)": 89.6, "CCSD(T)": 84.3}, {"member": "Hf(NMe2)3(OtBu) (Z = NMe2, dimethylamido)", "ωB97M-V": 73.1, "PBE0-D3(BJ)": 78.5, "r²SCAN-D4": 74.4, "ωB97M(2)": 78.2, "CCSD(T)": 74.7}, {"member": "Hf(OMe)3(OtBu) (Z = OMe, methoxo)", "ωB97M-V": 69.8, "PBE0-D3(BJ)": 75.6, "r²SCAN-D4": 72.2, "ωB97M(2)": 75.5, "CCSD(T)": 71.8}, {"member": "Hf(OtBu)4 (Z = OtBu, tert-butoxo)", "ωB97M-V": 72.7, "PBE0-D3(BJ)": 78.1, "r²SCAN-D4": 74.5, "ωB97M(2)": 78.2}], "agreement": {"margin": 4.0, "all methods": {"on_each_member's_sign": {"agree": 4, "disagree": 0}, "on_each_pair's_order": {"agree": 3, "disagree": 0, "too_close_to_tell": 3}}, "PBE0-D3(BJ) against ωB97M-V": {"on_each_member's_sign": {"agree": 4, "disagree": 0}, "on_each_pair's_order": {"agree": 3, "disagree": 0, "too_close_to_tell": 3}, "mean_difference": 5.8, "mean_absolute_difference_as_percent_of_the_mean_size": 7.8, "mean_absolute_difference_in_changes_between_members_as_percent_of_their_mean_size": 11.9}, "r²SCAN-D4 against ωB97M-V": {"on_each_member's_sign": {"agree": 4, "disagree": 0}, "on_each_pair's_order": {"agree": 3, "disagree": 0, "too_close_to_tell": 3}, "mean_difference": 2.23, "mean_absolute_difference_as_percent_of_the_mean_size": 3.0, "mean_absolute_difference_in_changes_between_members_as_percent_of_their_mean_size": 20.5}, "ωB97M(2) against ωB97M-V": {"on_each_member's_sign": {"agree": 4, "disagree": 0}, "on_each_pair's_order": {"agree": 3, "disagree": 0, "too_close_to_tell": 3}, "mean_difference": 6.25, "mean_absolute_difference_as_percent_of_the_mean_size": 8.4, "mean_absolute_difference_in_changes_between_members_as_percent_of_their_mean_size": 32.6}, "CCSD(T) against ωB97M-V": {"on_each_member's_sign": {"agree": 3, "disagree": 0}, "on_each_pair's_order": {"agree": 2, "disagree": 0, "too_close_to_tell": 1}, "mean_difference": 2.33, "mean_absolute_difference_as_percent_of_the_mean_size": 3.1, "mean_absolute_difference_in_changes_between_members_as_percent_of_their_mean_size": 16.2}}}, {"quantity": "the saddle point's enthalpy over the separate reactants at 298 K, in kJ/mol", "methods_and_checks": ["Single points, in Gaussian bases, on PBE0-D3(BJ) structures, with shared vibrational and spin–orbit terms. CCSD(T) is in a triple-zeta basis, with MP2's correction to quadruple zeta. A member may never have been made. The check that follows covers only the members that are marked as within it. A check on 9 measured activation energies (of β-hydride elimination from alkyls of B, Al and Ga, and of the decay of SiH4, Si2H6 and GeH4) missed its marks, as only 5 gave a saddle in PBE0. With ωB97M-V added for such saddles, 9 of the same cases give one, and ωB97M-V is off by a mean of 10 kJ/mol (6.3%), and most on Si2H6, whose saddle lies under its products. Its changes between like molecules are 83% off, and too few are clear for a verdict."], "members": [{"member": "HfCl3(OtBu) (Z = Cl)", "ωB97M-V": 205.9, "PBE0-D3(BJ)": 203.7, "r²SCAN-D4": 187.7, "ωB97M(2)": 205.9, "CCSD(T)": 216.2}, {"member": "Hf(NMe2)3(OtBu) (Z = NMe2, dimethylamido)", "ωB97M-V": 256.7, "PBE0-D3(BJ)": 249.1, "r²SCAN-D4": 232.3, "ωB97M(2)": 257.1, "CCSD(T)": 264.7}, {"member": "Hf(OMe)3(OtBu) (Z = OMe, methoxo)", "ωB97M-V": 254.7, "PBE0-D3(BJ)": 247.3, "r²SCAN-D4": 229.3, "ωB97M(2)": 254.9, "CCSD(T)": 264.5}, {"member": "Hf(OtBu)4 (Z = OtBu, tert-butoxo)", "ωB97M-V": 251.5, "PBE0-D3(BJ)": 246.0, "r²SCAN-D4": 226.6, "ωB97M(2)": 252.1}], "agreement": {"margin": 4.0, "all methods": {"on_each_member's_sign": {"agree": 4, "disagree": 0}, "on_each_pair's_order": {"agree": 3, "disagree": 0, "too_close_to_tell": 3}}, "PBE0-D3(BJ) against ωB97M-V": {"on_each_member's_sign": {"agree": 4, "disagree": 0}, "on_each_pair's_order": {"agree": 3, "disagree": 0, "too_close_to_tell": 3}, "mean_difference": -5.67, "mean_absolute_difference_as_percent_of_the_mean_size": 2.3, "mean_absolute_difference_in_changes_between_members_as_percent_of_their_mean_size": 11.6}, "r²SCAN-D4 against ωB97M-V": {"on_each_member's_sign": {"agree": 4, "disagree": 0}, "on_each_pair's_order": {"agree": 4, "disagree": 0, "too_close_to_tell": 2}, "mean_difference": -23.2, "mean_absolute_difference_as_percent_of_the_mean_size": 9.6, "mean_absolute_difference_in_changes_between_members_as_percent_of_their_mean_size": 14.2}, "ωB97M(2) against ωB97M-V": {"on_each_member's_sign": {"agree": 4, "disagree": 0}, "on_each_pair's_order": {"agree": 4, "disagree": 0, "too_close_to_tell": 2}, "mean_difference": 0.3, "mean_absolute_difference_as_percent_of_the_mean_size": 0.1, "mean_absolute_difference_in_changes_between_members_as_percent_of_their_mean_size": 1.3}, "CCSD(T) against ωB97M-V": {"on_each_member's_sign": {"agree": 3, "disagree": 0}, "on_each_pair's_order": {"agree": 2, "disagree": 0, "too_close_to_tell": 1}, "mean_difference": 9.37, "mean_absolute_difference_as_percent_of_the_mean_size": 3.9, "mean_absolute_difference_in_changes_between_members_as_percent_of_their_mean_size": 4.5}}}]}